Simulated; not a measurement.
{"series": "WI* → W* + I*, on the clean faces of conductors", "what_changes": "the face", "about": "These values are gathered from the members' own records, and the series may have further members that aren't given here. A pair of members is compared in the methods that have both. The methods disagree on it if two put it in opposite orders, each by more than any stated margin, and it's otherwise too close to tell if one is within that margin. Signs are counted likewise. A percentage is null where the mean size is within the margin. Agreement between methods doesn't show that they're right.", "quantities": [{"quantity": "the reaction's energy, in eV", "methods_and_checks": ["Plane-wave PAW DFT. rev-vdW-DF2 made the structures and vibrations, from starts that learned potentials proposed, and r²SCAN+rVV10, optB88-vdW and RPBE are single points on those structures. optB88-vdW is close kin to rev-vdW-DF2, so their agreement shows little, and RPBE has no dispersion, so it binds large fragments too weakly. A star marks what is adsorbed. Each fragment is alone in its cell on a clean face, where a film that grows is crowded and rough. Energies are electronic, with no zero-point energy unless they say so. Against 9 binding energies of H, O and small molecules on Ru, Rh and Ir, derived from measurements, the mean absolute error was 0.33 eV (29% of the mean size) in rev-vdW-DF2, 0.49 (43%) in r²SCAN+rVV10, 0.33 (29%) in optB88-vdW and 0.29 (25%) in RPBE. In rev-vdW-DF2, all of them were too strong. RPBE's error is mostly that of NH₃ and two alkanes, which it binds too weakly or not at all. In rev-vdW-DF2, 7 differences between them of over 0.2 eV (0.61 on average) were 25% off, and 100% had the right sign. So rev-vdW-DF2 missed our pass mark (0.2 eV and 25%, with differences under 50% off and 85% right in sign). Trends between faces are barely tested. No measured case had a halogen, a precursor or a large ligand, or was on Mo or a compound. In all 26 whole reactions that were checked against tabulated enthalpies (of metal halides, carbonyls and RuO₄), all four methods put the way from the gaseous precursor to the film too far uphill, by a mean 1.6 to 1.9 eV a molecule (47% to 57% of the mean size). Their spread doesn't show this error, and how it's shared among the steps is unknown."], "members": [{"member": "W(110)", "note": "WI* has a pose 0.33 eV lower in rev-vdW-DF2 that counts as broken, though its W–I distance is only 3.58 Å, so its energy depends on where a bond is taken to end.", "rev-vdW-DF2": -0.51, "r²SCAN+rVV10": -0.54, "optB88-vdW": -0.41, "RPBE": -0.17}, {"member": "tetragonal WSi₂(112)", "rev-vdW-DF2": 1.0, "r²SCAN+rVV10": 1.07, "optB88-vdW": 0.99, "RPBE": 1.04}], "agreement": {"margin": 0.05, "all methods but RPBE": {"on_each_member's_sign": {"agree": 2, "disagree": 0}, "on_each_pair's_order": {"agree": 1, "disagree": 0}}, "all methods": {"on_each_member's_sign": {"agree": 2, "disagree": 0}, "on_each_pair's_order": {"agree": 1, "disagree": 0}}, "r²SCAN+rVV10 against rev-vdW-DF2": {"on_each_member's_sign": {"agree": 2, "disagree": 0}, "on_each_pair's_order": {"agree": 1, "disagree": 0}, "mean_difference": 0.02, "mean_absolute_difference_as_percent_of_the_mean_size": 6.6, "mean_absolute_difference_in_changes_between_members_as_percent_of_their_mean_size": 6.6}, "optB88-vdW against rev-vdW-DF2": {"on_each_member's_sign": {"agree": 2, "disagree": 0}, "on_each_pair's_order": {"agree": 1, "disagree": 0}, "mean_difference": 0.045, "mean_absolute_difference_as_percent_of_the_mean_size": 7.3, "mean_absolute_difference_in_changes_between_members_as_percent_of_their_mean_size": 7.3}, "RPBE against rev-vdW-DF2": {"on_each_member's_sign": {"agree": 2, "disagree": 0}, "on_each_pair's_order": {"agree": 1, "disagree": 0}, "mean_difference": 0.19, "mean_absolute_difference_as_percent_of_the_mean_size": 25.2, "mean_absolute_difference_in_changes_between_members_as_percent_of_their_mean_size": 19.9}}}, {"quantity": "the barrier, as the rise from the reactants to the highest of them, the top and the products, in eV", "methods_and_checks": ["Plane-wave PAW DFT. rev-vdW-DF2 made the structures and vibrations, from starts that learned potentials proposed, and r²SCAN+rVV10, optB88-vdW and RPBE are single points on those structures. optB88-vdW is close kin to rev-vdW-DF2, so their agreement shows little, and RPBE has no dispersion, so it binds large fragments too weakly. A star marks what is adsorbed. Each fragment is alone in its cell on a clean face, where a film that grows is crowded and rough. Energies are electronic, with no zero-point energy unless they say so. Against 15 barriers of small molecules on Ru, Rh, Ir and NiAl, derived from measurements (three are those of functionals that match molecular beams, one of them RPBE), the mean absolute error was 0.41 eV (46% of the mean size) in rev-vdW-DF2, 0.50 (55%) in r²SCAN+rVV10, 0.35 (39%) in optB88-vdW and 0.16 (18%) in RPBE. On average rev-vdW-DF2 put the 7 from the gas 0.56 eV (77%) too low, the 5 splittings on the surface 0.29 eV (31%) too low and the 3 recombinations 0.28 eV (22%) too high. In rev-vdW-DF2, 29 differences between them of over 0.2 eV (0.87 on average) were 58% off, and 86% had the right sign. So rev-vdW-DF2 missed our pass mark (0.2 eV and 25%, with differences under 50% off and 85% right in sign). RPBE met it. Trends between faces are barely tested. No measured case had a halogen, a precursor or a large ligand, or was on Mo or a silicide. In all 26 whole reactions that were checked against tabulated enthalpies (of metal halides, carbonyls and RuO₄), all four methods put the way from the gaseous precursor to the film too far uphill, by a mean 1.6 to 1.9 eV a molecule (47% to 57% of the mean size). Their spread doesn't show this error, and how it's shared among the steps is unknown."]}]}